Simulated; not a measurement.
{"formula": "Nb2VSe2S4", "space_group": "P3m1", "property": "electric field gradients and quadrupole couplings", "method": {"name": "r²SCAN+rVV10", "program": "dft", "known_error": "In our tests on 74 crystals, none a known magnet or with a U, 83 quadrupole couplings lay typically 10% from the measured ones, but small ones can be far off, and in four salts with nearly degenerate d orbitals Fe's Mössbauer splittings were mostly 1.6 to 3 times too large."}, "notes": ["The gradients are for atoms at rest. Vzz is the tensor's principal value of largest size. A coupling is the size of eQVzz/h, for the isotope's tabulated quadrupole moment Q (Stone, IAEA, INDC(NDS)-0833, 2021). A site's number counts its element's sites in the structure's order.", "The gradients are those of the magnetic state, whose order, uneven filling of the orbitals or slight distortion can give a site a gradient or an asymmetry that the structure's symmetry forbids. Where it makes a site's atoms differ, the largest is given. An NQR line leaves out the hyperfine field of that order, which would split it.", "The remaining notes are on the crystal's structure and ground state.", "Without a U, r²SCAN+rVV10 can turn an insulating sulfide or selenide with moments into a metal, as r²SCAN did GaV₄S₈ in our tests, though most such metals had no gap in HSE06 either.", "r²SCAN+rVV10 can give a metal moments that are too large, or that the real one lacks, and can choose the wrong order."], "caution": "The crystal's structure or ground state is in some doubt; see the notes after the results.", "structure": {"cell": {"a": 3.34, "c": 19.221}, "sites": [["Nb", "1a", 0, 0, 0], ["Nb", "1b", "1/3", "2/3", 0.3204], ["V", "1a", 0, 0, 0.6468], ["Se", "1b", "1/3", "2/3", 0.5646], ["Se", "1b", "1/3", "2/3", 0.729], ["S", "1a", 0, 0, 0.2392], ["S", "1a", 0, 0, 0.4016], ["S", "1b", "1/3", "2/3", 0.0812], ["S", "1b", "1/3", "2/3", 0.9188]], "relaxed_in": "r²SCAN+rVV10", "starting_structure": "a calculated one from the Alexandria database"}, "values": {"sites": {"Nb1": {"Vzz_1e21_V_per_m2": -7.6, "asymmetry": 0.0, "Vzz_axis": "along c", "isotope": "93Nb", "quadrupole_coupling_size_MHz": 58.8, "highest_NQR_line_MHz": 9.8}, "Nb2": {"Vzz_1e21_V_per_m2": -7.64, "asymmetry": 0.0, "Vzz_axis": "along c", "isotope": "93Nb", "quadrupole_coupling_size_MHz": 59.1, "highest_NQR_line_MHz": 9.85}, "V": {"Vzz_1e21_V_per_m2": -5.42, "asymmetry": 0.0, "isotope": "51V", "quadrupole_coupling_size_MHz": 6.82, "highest_NQR_line_MHz": 1.46}, "Se1": {"Vzz_1e21_V_per_m2": -9.63, "asymmetry": 0.0}, "Se2": {"Vzz_1e21_V_per_m2": -9.88, "asymmetry": 0.0}, "S1": {"Vzz_1e21_V_per_m2": -3.42, "asymmetry": 0.0, "isotope": "33S", "quadrupole_coupling_size_MHz": 5.73, "highest_NQR_line_MHz": 2.87}, "S2": {"Vzz_1e21_V_per_m2": -3.26, "asymmetry": 0.0, "isotope": "33S", "quadrupole_coupling_size_MHz": 5.47, "highest_NQR_line_MHz": 2.74}, "S3": {"Vzz_1e21_V_per_m2": -3.41, "asymmetry": 0.0, "isotope": "33S", "quadrupole_coupling_size_MHz": 5.73, "highest_NQR_line_MHz": 2.86}, "S4": {"Vzz_1e21_V_per_m2": -3.5, "asymmetry": 0.0, "isotope": "33S", "quadrupole_coupling_size_MHz": 5.87, "highest_NQR_line_MHz": 2.93}}}, "ground_state": {"method": "r²SCAN+rVV10", "program": "dft", "energy_above_hull_meV_per_atom": 68, "magnetic_order": "ferromagnetic", "kind_of_order_is_decided_in_this_method": false}, "notes_on_the_results": {"notes": ["By Löwdin's projections, Nb1's d orbitals hold 3.99 electrons, and dxy + dx²−y² − (dxz + dyz)/2 − dz² is +0.02, with z along the axis of Vzz; Nb2's d orbitals hold 3.99 electrons, and dxy + dx²−y² − (dxz + dyz)/2 − dz² is +0.02, with z along the axis of Vzz. These counts move charge from anions to cations, so they compare only between sites with like neighbours, and to about 0.03 electron. A positive imbalance makes Vzz more positive, but uneven p orbitals, which aren't counted, often outweigh it.", "At V, Se1, Se2, S1, S2, S3 and S4, a coarser mesh of k-points may change the gradient by up to a quarter, or by 0.04 × 10²¹ V/m² where it is small.", "The remaining notes are on the crystal's structure and ground state.", "The magnetic order is undecided, since the lowest states are too close to rank with confidence."]}, "run_times": {"this_property": ["r²SCAN+rVV10 single point with electric field gradients, 2 runs (9 atoms, spin-polarised): 97 s (1,444 k-points) and 1.8 min (2,304 k-points) on 16 vCPUs (AMD EPYC).", "r²SCAN+rVV10 single point (9 atoms, 450 k-points, spin-polarised): 60 s on 16 vCPUs (AMD EPYC).", "Together these used 70 vCPU-minutes."]}}